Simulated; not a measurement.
{"formula": "V4Mo3Mn", "space_group": "P4/mmm", "property": "relaxed structure and formation energy", "method": {"name": "r²SCAN", "program": "dft", "known_error": "On magnetic metals in our tests, it missed measured formation enthalpies by 0.08 eV per atom and volumes by 2% on average. Its competing phases and elements may have used any of our builds. Put on one zero, their energies agreed within 0.13 meV per atom in nine of ten, but about one magnetic run in fifty ended in another state."}, "notes": ["A learned potential took the relaxation's first steps, and DFT finished it. No distortion of lower symmetry was looked for, except any that an order of spins or orbitals brings, so the crystal may be unstable against one.", "The hull is built from a list of measured and predicted phases of these elements, in the same method. Most of those were relaxed by a learned potential and then loosely by DFT, which in a few left the potential's cell as it was.", "In our tests the cohesive energies of 22 transition metals missed by 0.4 eV per atom on average, and a compound carries its elements' errors in proportion.", "The states at the Fermi level are averaged over about 0.1 eV.", "A label such as V1 counts that element's sites, in the structure's order.", "The formation energy is relative to bcc V, bcc Mo and antiferromagnetic δ-Mn (lower in r²SCAN than its usual form).", "Our list of phases has no other structure of this formula, so none was compared.", "r²SCAN can give a metal moments that are too large, or that the real one lacks, and can choose the wrong order."], "caution": "Some of these results are doubtful; see the notes after them.", "values": {"formation_energy_eV_per_atom": -0.126, "energy_above_hull_meV_per_atom": 27, "cohesive_energy_eV_per_atom": 4.98, "band_gap_eV": 0.0, "states_at_fermi_level_per_eV_per_atom": 0.59, "unenhanced_sommerfeld_coefficient_mJ_per_K2_per_mol_of_atoms": 1.39, "density_g_per_cm3": 8.05, "volume_Å3_per_atom": 14.1, "magnetic_order": "antiferromagnetic", "kind_of_order_is_decided_in_this_method": false, "net_moment_μB_per_formula_unit": 0.0, "dimensions_of_bonding": 3, "is_polar": false, "nearest_neighbours_Å": {"V–Mn": 2.62, "V–Mo": 2.63}, "neighbours": {"V1": "8 Mo (4 at 2.64 and 4 at 2.65 Å) and 6 V (1 at 3.04, 4 at 3.05 and 1 at 3.07 Å)", "V2": "4 Mn at 2.62 Å, 4 Mo at 2.63 Å and 6 V (1 at 2.99, 1 at 3.04 and 4 at 3.05 Å)", "Mo1": "8 V at 2.65 Å and 6 Mo (4 at 3.05 and 2 at 3.07 Å)", "Mo2": "8 V (4 at 2.63 and 4 at 2.64 Å), 1 Mn at 3.01 Å and 5 Mo (4 at 3.05 and 1 at 3.07 Å)", "Mn": "8 V at 2.62 Å, 2 Mo at 3.01 Å and 4 Mn at 3.05 Å"}, "lowest_mixture_of_other_formulas": [{"formula": "VMo", "space_group": "Pm-3m", "share_of_atoms": 0.75, "formation_energy_eV_per_atom": -0.13, "structure_is_from": "OQMD"}, {"formula": "VMn", "space_group": "Pm-3m", "share_of_atoms": 0.25, "formation_energy_eV_per_atom": -0.224, "structure_is_from": "the Materials Project"}], "energy_above_that_mixture_meV_per_atom": 27}, "structure": {"cell": {"a": 3.047, "c": 12.154}, "sites": [["V", "2g", 0, 0, 0.1264], ["V", "2g", 0, 0, 0.3769], ["Mo", "1c", 0.5, 0.5, 0], ["Mo", "2h", 0.5, 0.5, 0.2527], ["Mn", "1d", 0.5, 0.5, 0.5]], "relaxed_in": "r²SCAN", "before_relaxation": {"source": "a calculated one from the Alexandria database", "space_group": "P4/mmm", "cell": {"a": 3.027, "c": 12.146}, "sites": [["V", "2g", 0, 0, 0.1287], ["V", "2g", 0, 0, 0.3838], ["Mo", "1c", 0.5, 0.5, 0], ["Mo", "2h", 0.5, 0.5, 0.2559], ["Mn", "1d", 0.5, 0.5, 0.5]]}}, "notes_on_the_results": {"notes": ["The magnetic order is undecided, since the lowest states are too close to rank with confidence."]}, "run_times": {"relaxation_and_ground_state": ["The learned potential PET-OMat, first guess at the structure, which DFT may not use (8 atoms): 16 s on 4 vCPUs (AMD EPYC).", "r²SCAN single point, 2 runs (spin-polarised): 25 s (8 atoms, 98 k-points) and 3.7 min (16 atoms, 196 k-points, light settings) on 4 vCPUs (AMD EPYC).", "r²SCAN single point, 2 runs (16 atoms, spin-polarised, light settings): 46 s (200 k-points) and 67 s (196 k-points) on 16 vCPUs (AMD EPYC).", "r²SCAN relaxation, 3 runs (spin-polarised): from 13 s (8 atoms, 324 k-points, 6 steps) to 36 s (16 atoms, 392 k-points, 4 steps) on 16 vCPUs (AMD EPYC), summing to 63 s.", "r²SCAN relaxation (8 atoms, 324 k-points, 6 steps): 19 s on 4 vCPUs (AMD EPYC).", "r²SCAN single point, 12 runs: from 8 s (8 atoms, 392 k-points, light settings) to 2.4 min (16 atoms, 200 k-points, spin-polarised, light settings) on 4 vCPUs (AMD EPYC), summing to 6.3 min.", "r²SCAN single point, 3 runs (16 atoms, spin-polarised): from 24 s (392 k-points) to 44 s (200 k-points, light settings) on 16 vCPUs, summing to 96 s.", "r²SCAN relaxation, 2 runs (16 atoms, 243 k-points, spin-polarised, 7 steps): 1.7 to 2.0 min each on 16 vCPUs (AMD EPYC).", "r²SCAN single point with band energies (16 atoms, 392 k-points, bands at 120 k-points, spin-polarised): 36 s on 16 vCPUs (AMD EPYC).", "Together these used 3.1 vCPU-hours."]}}